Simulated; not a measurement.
{"formula": "LaY2N3", "space_group": "C2/m", "property": "band gap under pressure", "method": {"name": "r²SCAN, from cells of slightly less and more volume with the shape and atoms relaxed, at 0 K", "program": "dft", "known_error": "In our tests of r²SCAN on nine mostly stiff crystals without moments, the gap's dE/d ln V was on average 1.0 eV from the measured one and its dE/dP 7 meV per GPa, though a soft crystal's error per GPa can be many times that."}, "values": {"gap_slope_with_pressure_meV_per_GPa": -10.0, "gap_slope_with_log_volume_eV": 1.53, "least_direct_gap_slope_with_log_volume_eV": 2.69, "hydrostatic_bulk_modulus_GPa": 153}, "structure": {"cell": {"a": 6.165, "b": 10.684, "c": 6.171, "beta": 109.42}, "sites": [["La", "4g", 0, 0.3328, 0], ["Y", "2a", 0, 0, 0], ["Y", "2d", 0, 0.5, 0.5], ["Y", "4h", 0, 0.1636, 0.5], ["N", "4i", 0.2358, 0, 0.7407], ["N", "8j", 0.2478, 0.161, 0.2603]], "relaxed_in": "r²SCAN", "starting_structure": "a calculated one from the Alexandria database"}, "ground_state": {"method": "r²SCAN", "program": "dft", "energy_above_hull_meV_per_atom": 50, "band_gap_eV": 0.61, "magnetic_order": "none"}, "notes_on_the_results": {"notes": ["With 2% less and more volume (steps of 0.02 in ln V), and the shape and atoms relaxed, the pressure changes by +3.19 and −2.93 GPa, which is a bulk modulus of 153 GPa. Each 1% of volume changes a by 0.34%, b by 0.35% and c by 0.32%, and the angles too.", "The r²SCAN gap changes by −32 meV when squeezed and by +30 meV when stretched, so dE/d ln V is 1.53 eV and dE/dP is −10.0 meV per GPa.", "The least direct gap changes by −56 meV when squeezed and by +52 meV when stretched, so its dE/d ln V is 2.69 eV and its dE/dP is −17.6 meV per GPa.", "The remaining notes are on the crystal's structure and ground state.", "At its size, the gap in r²SCAN is typically 20 to 40% too narrow, by our tests, and can be under half the real one."]}, "run_times": {"this_property": ["r²SCAN relaxation in a fixed cell, 7 runs (12 atoms, 6×6×6 k-mesh): from 9 s (1 step) to 16 s (4 steps) on 16 vCPUs (AMD EPYC), summing to 86 s.", "r²SCAN single point with band energies, 3 runs (12 atoms, 5×5×5 k-mesh, bands at 48 k-points): 16 to 17 s each on 4 vCPUs (AMD EPYC), summing to 49 s.", "Together these used 26 vCPU-minutes."]}}